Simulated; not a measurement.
{"formula": "U2Co2Al", "space_group": "P4/mbm", "property": "orbital make-up of the electronic states", "method": {"name": "r²SCAN, with Löwdin's projections of the states", "program": "our DFT code", "known_error": "In our tests on 61 crystals, our DFT code and VASP agreed within 0.05 eV on a centre and 1 point on a share nine times in ten, but another choice of orbitals often changes a share by 10 to 60% of itself, and typically moves a centre by 0.1 eV, or by 0.3 for an early metal's d and 0.7 for a metal's p."}, "notes": ["Our DFT code projects the states on free atoms' orbitals, made orthogonal by Löwdin's method, and our own script averages over energy, so counts and shares are approximate.", "A shell's centre is the mean energy of the middle 80% of its filled states, over all its element's atoms, and its marks are the means around their 10% and 90% points. Its count includes its share of the bonds, so a formally empty shell has one too.", "Energies are from the Fermi level, and states are counted down to −12 eV, or −17 for U 6d and Al 3p. A shell may have gaps between its marks, so its centre is a mean and needn't be a level. Weight in a distant band can pull a mark far out, and the centre too.", "In reality the 5f states of U are much changed by spin–orbit coupling and by correlation, which are left out, so their figures are only a rough guide.", "Densities of states are of both spins, and are converged to about 5%, except beside narrow peaks and in dips. Those at the Fermi level are averaged over about 0.1 eV, so beside a steep edge they take in its tail.", "The rest of the states lies in shells that aren't named, such as most elements' outer s, or in no orbital, as between the atoms. Most metals' empty p shells aren't projected on, so their neighbours' counts and shares take in part of that weight.", "The d shell of U is wide enough to take in part of the neighbours' states, so its weight in the filled states and at the Fermi level can be too high.", "The remaining notes are on the crystal's structure and ground state.", "r²SCAN puts the magnetic metals Cr, Fe and Co too low in energy beside many of their compounds, so one that has been made can seem unstable, most of all where that element is among its competing phases.", "A partly filled 5f shell has several states in r²SCAN, and a calculation can end in one that is up to 0.1 eV per atom above the lowest, with another gap and another ranking of the magnetic orders. In our tests, r²SCAN's volumes for metals with moments on uranium ran from 4% too small to 7% too large.", "DFT can miss strong correlation in the 5f bands of uranium, so the real states at the Fermi level may be quite different.", "r²SCAN can give a metal moments that are too large, or that the real one lacks, and can choose the wrong order."], "caution": "The crystal's structure or ground state is in some doubt; see the notes after the results.", "values": {"filled_shells": {"U 6d": {"electrons_per_atom": 3.1, "centre_eV": -2.76, "lower_mark_eV": -5.1, "upper_mark_eV": -0.6}, "U 5f": {"electrons_per_atom": 2.9, "centre_eV": -1.01, "lower_mark_eV": -2.6, "upper_mark_eV": -0.2}, "Co 3d": {"electrons_per_atom": 7.8, "centre_eV": -2.26, "lower_mark_eV": -3.4, "upper_mark_eV": -1.1}, "Al 3p": {"electrons_per_atom": 1.8, "centre_eV": -2.49, "lower_mark_eV": -4.5, "upper_mark_eV": -0.5}}, "states_at_the_fermi_level_per_eV_per_atom": 0.82, "mean_states_per_eV_per_atom_in_ranges_from_the_fermi_level": {"−1.5 to 0 eV": 1.31, "−0.3 to 0 eV": 1.31, "0 to 0.3 eV": 1.08, "0 to 1.5 eV": 2.0}, "shares_at_the_fermi_level_percent": {"U 5f": 55, "U 6d": 17, "Co 3d": 15, "Al 3p": 6, "the rest": 7}, "states_at_the_fermi_level_per_eV_per_atom_of_its_element": {"U 6d": 0.36, "U 5f": 1.14, "Co 3d": 0.31, "Al 3p": 0.24}}, "structure": {"cell": {"a": 6.923, "c": 3.584}, "sites": [["U", "4g", 0.1665, 0.6665, 0], ["Co", "4h", 0.3572, 0.8572, 0.5], ["Al", "2b", 0, 0, 0.5]], "relaxed_in": "r²SCAN", "starting_structure": "a calculated one from the Materials Project"}, "ground_state": {"method": "r²SCAN", "program": "our DFT code", "energy_above_hull_meV_per_atom": 118, "magnetic_order": "ferrimagnetic"}, "notes_on_the_results": {"notes": ["Within 1.5 eV of the Fermi level the density of states, per eV and atom and averaged over about 0.1 eV, is highest (3.38) at +1.40 eV. Within 1.5 eV of the Fermi level it is lowest (0.82) at +0.05 eV.", "The remaining notes are on the crystal's structure and ground state.", "The ground state's moments on uranium are the spins alone, without the orbital moments that spin–orbit coupling brings. The real moments on uranium, and their order, may be quite different, and in many such metals they vanish.", "Spin–orbit coupling takes the ground state's density of states at the Fermi level from 0.82 to 1.12 per eV per atom. So large a change may come from a sharp peak, and is then unreliable."]}, "run_times": {"this_property": ["Our DFT code, r²SCAN single point with density of states (10 atoms, 250 k-points, 1,800-point k-mesh for the density of states, spin-polarised): 56 s on 16 vCPUs (AMD EPYC)."]}}